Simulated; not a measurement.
{"formula": "TiTaF", "space_group": "Cm", "property": "optical response and colour of a metal", "method": {"name": "r²SCAN+rVV10", "program": "dft", "known_error": "In our tests on 21 metals, its reflectance near 633 nm missed the measured one by 4 percentage points in the median, but by 19 to 28 in copper, TiN and AuAl₂, and in an earlier test by 38 in VN."}, "notes": ["The spectrum is that of independent particles, without local fields or spin–orbit coupling. The free electrons' damping isn't calculated, but taken as 0.1 eV. The transitions between bands are smeared by 0.1 eV, and their lifetimes, which would smooth peaks and dips, are left out.", "A reflectance is a flat surface's at normal incidence, and the colour is that of its mirror reflection in daylight. They and ε are means over polarisations. The film is free-standing and has that mean ε, and the sunlight is AM1.5G. The sphere is far smaller than the wavelength, and a value for a range is a mean over photon energy. The dip is the lowest clear local minimum from 390 to 750 nm, and its place is only rough.", "Local fields would change ε most for light polarised perpendicular to its layers.", "The lowest plasmon is taken as the first energy at which ε₁ rises through zero with an ε₂ under 2, or under 5 if that zero is sharp. The strongest peak of energy loss can lie far higher. Over 8 eV ε₁ often grazes zero, so the plasmon can be many eV wide, and another zero could have counted. Its energy hasn't been tested against measurement."], "values": {"unscreened_plasma_energy_of_free_electrons_eV": 3.62, "least_unscreened_plasma_energy_over_polarisations_eV": 0.15, "polarisation_of_plasmon_and_onset": "in the direction in which the crystal conducts best", "lowest_plasmon_eV": 13.05, "interband_onset_eV": null, "reflectance_percent": {"450 nm": 50, "550 nm": 46, "633 nm": 45, "650 nm": 46}, "permittivity_at_633_nm": {"ε1": 4.0, "ε2": 15}, "dip_in_reflectance": {"wavelength_nm": 590, "reflectance_percent": 43}, "interband_ε2": {"0.5 eV": 44, "0.75 eV": 43, "1 eV": 22, "1.25 eV": 20, "1.5 eV": 16, "2 eV": 14, "3 eV": 11, "5 eV": 8.0}, "colour_CIELAB": {"L*": 74, "a*": -2, "b*": -3, "C*": 3}, "sunlight_absorbed_by_an_opaque_piece_percent": 48, "daylight_through_a_10_nm_film_percent": 28, "width_of_hyperbolic_range_eV": 0.28, "absorption_of_a_small_sphere_in_water_um2_per_um3": {"400 to 700 nm": 16, "700 to 1350 nm": 6.9}, "mean_interband_ε2_from_800_to_2500_nm": 29}, "structure": {"cell": {"a": 4.884, "b": 3.065, "c": 11.762, "beta": 93.14}, "sites": [["Ti", "2a", 0, 0, 0], ["Ti", "2a", 0.4201, 0, 0.4056], ["Ta", "2a", 0.0216, 0, 0.5997], ["Ta", "2a", 0.5489, 0, 0.8059], ["F", "2a", 0.3516, 0, 0.1047], ["F", "2a", 0.7442, 0, 0.301]], "relaxed_in": "r²SCAN+rVV10", "starting_structure": "a calculated one from the Alexandria database"}, "ground_state": {"method": "r²SCAN+rVV10", "program": "dft", "energy_above_hull_meV_per_atom": 69, "magnetic_order": "none"}, "notes_on_the_results": {"notes": ["The free electrons' plasma energy is 3.62 eV (5.4 along b, 3.1 along a and 0.2 perpendicular to the ab plane). The plasmon is given for light polarised in the direction in which the crystal conducts best. That polarisation's ε₁ first rises through zero at 1.58 eV, but with an ε₂ of 13 that is too damped to count as a plasmon. The lowest zero that is sharp, or has little loss, is the plasmon at 13.05 eV.", "Up to 8 eV, the mean ε₂ of the transitions between bands has local peaks of 49 at 0.6 eV, 18 at 2.5 eV and 13 at 4.0 eV. For light polarised in the direction in which the crystal conducts best, the ε₂ of the transitions between bands is already over 1 at 0.3 eV, the lowest energy that is looked at, so no onset is given. A clear window, in which it stays under 1 just above the plasmon, is looked for only where the plasmon lies under 5 eV.", "Between 0.5 and 5 eV, a small sphere of it in water absorbs with its most prominent peak at 2.88 eV, where its cross-section for each volume is 27 μm² per μm³ and ε is −1.2 + 8.7i for the polarisation that absorbs most. By 5 eV that cross-section has risen further, to 66. The sphere's plasmon needs ε₁ near −3.5 and a small ε₂.", "From 0.3 eV, the lowest energy that is looked at, to 0.58 eV the crystal is hyperbolic: ε₁ is negative for one polarisation and positive for another, and in both larger in size than ε₂. The loss matters least at 0.30 eV, where ε is −235 + 113i along b and 57 + 11i perpendicular to the ab plane. Its upper end is set by the positive ε₁, and just beyond it ε is 47 + 49i perpendicular to the ab plane."]}, "run_times": {"this_property": ["r²SCAN+rVV10 single point with independent-particle optics (6 atoms, 768 k-points, 192-point k-mesh for the optics, 82 bands, k·p interpolation between the k-points): 89 s on 4 vCPUs (AMD EPYC)."]}}